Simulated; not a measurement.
{"material": "amorphous Ge₅₀Se₃₀Te₂₀", "family": "selector and phase-change alloys", "design": {"base": "Ge", "second": "Te", "second_percent": 20, "third": "Se", "third_percent": 30, "fourth": null, "fourth_percent": 0}, "nominal_atomic_percent": {"Ge": 50.0, "Se": 30.0, "Te": 20.0}, "method": "One cell of this glass, which learned potentials quenched from the melt and DFT then relaxed. One cell's values scatter about the glass's. The melts were cooled under a load, which was chosen to bring six trial glasses near their measured densities. So fast a quench leaves more disorder than a real glass has, and the composition may really crystallise or unmix. VASP then calculated the cells in r²SCAN+rVV10 at one k-point, without spin. A cell counts as relaxed if no force is over 0.15 eV/Å. A learned potential proposes how the ions follow a strain or a field, and directions in which it slides are pinned. That can leave one cell's modulus a fifth too high. The moduli are Voigt's averages, an upper bound. Neighbours are counted within 0.4 Å of the sum of their covalent radii but not across four-membered rings, and their means are over the atoms. The mean bond length averages each kind of bond's median. The formation energy is from the elements' crystals and molecules, whose runs had their own cutoff and k-meshes, with no correction. The electrons' responses are plain r²SCAN's. The spectrum is of independent electrons on a finer mesh, with the empty bands raised by HSE06's shift. Tauc's line is fitted where α is 100,000 to 400,000 per cm. The index is at 1550 nm, from that spectrum alone. The index leaves out the defects' absorption, below the Tauc gap or under 0.25 eV in r²SCAN. A nearly gapless cell's index can be a fifth from the others'.", "check_against_measurements": {"summary": "Against measurements on chalcogenide films and glasses, this method's mean error, and its root-mean-square error in a change, were: density 3% low and 4% (32 cases, and 1 with no value); Young's modulus 14% low and 20% (32 cases); index 7% high and 11% (18 cases); dielectric constant κ 4% high and 24% (8 cases, and 2 with no value); Tauc gap 22% low and 29% (27 cases). Over amorphous materials of all sorts, they were 1% high and 2% for 50 bond lengths, and 1% high and 13% for 53 coordination numbers. Between like materials the Tauc gap did no better than predicting no change. There were too few cases to judge dielectric constant κ. No formation energy or thermal conductivity was compared.", "properties": {"density": {"bar": "met", "least_change_taken_as_resolved": "10%"}, "Young's modulus": {"bar": "missed, with an error in a change of 20%, against a bar of 13% and 44% for predicting no change", "least_change_taken_as_resolved": "22%"}, "refractive index": {"bar": "missed, with an error in a change of 11%, against a bar of 3.5% and 22% for predicting no change", "least_change_taken_as_resolved": "13%"}, "mean bond length": {"bar": "missed, with an error in a change of 2.7% among films, against a bar of 2% and 22% for predicting no change", "least_change_taken_as_resolved": "4%"}, "mean coordination number": {"bar": "missed, with an error in a change of 13% (15% among films), against a bar of 10% and 69% for predicting no change", "least_change_taken_as_resolved": "17%"}}, "failed": {"Tauc gap, between like materials": "an error in a change of 29%, against a bar of 9% and 24% for predicting no change"}}, "atoms_in_the_cell": {"Ge": 50, "Se": 30, "Te": 20}, "density_g_per_cm3": 5.047, "youngs_modulus_gpa": 29.861, "mean_coordination": 3.0, "mean_bond_length_angstrom": 2.569, "formation_energy_ev_per_atom": -0.029, "static_dielectric_constant": 22.309, "refractive_index": 3.947, "tauc_gap_ev": 0.646, "bulk_modulus_gpa": 23.393, "shear_modulus_gpa": 11.599, "electronic_dielectric_constant": 12.913, "hse06_gap_between_levels_at_gamma_ev": 0.913, "failures": [], "structure_from_the_learned_potential": {"cubic_cell_side_angstrom": 14.091, "positions_angstrom": {"Ge": [[7.922, 3.626, 0.966], [5.569, 2.081, 12.353], [2.468, 4.423, 9.292], [7.961, 6.64, 9.429], [10.056, 5.634, 12.759], [13.42, 9.596, 4.457], [5.093, 9.357, 8.034], [3.641, 1.795, 6.578], [13.064, 6.082, 4.111], [11.939, 13.141, 9.208], [3.886, 1.231, 10.633], [13.494, 4.064, 2.731], [11.399, 2.44, 0.476], [7.583, 6.132, 13.021], [7.326, 2.884, 6.797], [12.845, 13.841, 3.196], [13.871, 0.26, 5.568], [8.764, 9.567, 12.16], [7.0, 12.843, 8.321], [2.194, 8.165, 12.656], [1.731, 12.498, 13.744], [2.972, 11.168, 10.554], [12.782, 5.153, 11.953], [5.701, 9.028, 0.125], [9.226, 5.457, 4.778], [8.557, 3.512, 10.51], [1.14, 8.707, 6.041], [2.932, 5.421, 3.311], [3.821, 1.597, 0.019], [5.468, 2.012, 2.826], [4.529, 0.615, 4.634], [13.275, 11.585, 7.795], [10.104, 10.375, 10.074], [14.043, 2.011, 9.453], [1.793, 6.134, 1.012], [12.784, 0.314, 0.714], [7.363, 8.452, 7.788], [5.593, 9.507, 4.3], [1.303, 2.278, 5.942], [11.044, 8.002, 6.88], [0.149, 9.588, 9.098], [9.045, 8.82, 1.59], [1.773, 7.971, 10.19], [3.667, 12.428, 1.665], [11.338, 10.957, 1.704], [13.843, 11.779, 12.164], [9.632, 0.709, 9.346], [8.058, 7.729, 5.491], [8.61, 1.148, 5.335], [7.976, 1.511, 12.069]], "Se": [[11.562, 5.411, 5.827], [2.787, 13.392, 3.726], [13.103, 9.637, 11.232], [5.727, 7.176, 4.761], [4.41, 3.608, 1.428], [9.224, 13.55, 7.277], [4.427, 9.991, 2.226], [0.975, 12.477, 6.493], [13.453, 7.756, 7.618], [8.462, 10.556, 8.169], [8.66, 4.846, 7.128], [0.524, 8.066, 0.26], [7.499, 3.118, 3.376], [2.053, 2.702, 11.115], [0.626, 5.84, 10.282], [12.204, 7.994, 3.052], [0.821, 0.679, 13.928], [3.407, 10.183, 12.847], [3.738, 0.248, 8.414], [1.179, 6.453, 4.985], [12.26, 3.069, 10.897], [7.175, 1.997, 9.03], [7.857, 10.602, 0.141], [1.54, 3.218, 3.629], [0.562, 3.87, 7.589], [3.486, 13.225, 11.941], [14.072, 13.424, 10.398], [5.307, 10.86, 9.853], [6.943, 8.037, 11.579], [3.526, 6.328, 13.435]], "Te": [[12.172, 1.094, 7.342], [10.372, 13.012, 3.202], [10.634, 8.163, 13.386], [6.658, 13.373, 5.097], [8.211, 13.168, 11.023], [3.744, 7.206, 8.671], [0.218, 4.106, 0.213], [10.495, 7.638, 9.623], [9.034, 1.112, 0.39], [6.917, 6.854, 1.403], [13.978, 11.306, 2.54], [6.043, 4.531, 11.441], [11.557, 10.727, 5.949], [11.585, 2.41, 3.267], [11.569, 12.39, 13.421], [8.126, 10.094, 4.229], [10.224, 5.063, 1.271], [5.81, 14.035, 1.152], [4.146, 10.748, 6.052], [4.913, 4.013, 6.611]]}}, "structure_relaxed_by_dft": {"cubic_cell_side_angstrom": 14.118, "positions_angstrom": {"Ge": [[8.033, 3.715, 0.971], [5.533, 2.194, 12.319], [2.485, 4.456, 9.071], [7.943, 6.671, 9.513], [10.131, 5.599, 12.902], [13.369, 9.462, 4.693], [5.134, 9.377, 8.069], [3.722, 1.868, 6.454], [13.18, 5.984, 4.187], [11.827, 13.111, 9.309], [4.087, 1.329, 10.424], [13.564, 4.085, 2.618], [11.536, 2.312, 0.36], [7.616, 6.084, 13.158], [7.351, 2.898, 6.77], [12.897, 13.901, 3.253], [13.9, 0.266, 5.595], [8.86, 9.628, 12.293], [6.818, 12.641, 8.554], [2.204, 8.402, 12.626], [1.302, 11.521, 0.17], [2.959, 11.547, 10.39], [12.724, 5.292, 11.591], [5.768, 9.19, 0.202], [9.312, 5.421, 4.85], [8.441, 3.738, 10.549], [1.139, 8.582, 6.161], [3.122, 5.245, 3.07], [3.502, 1.877, 13.86], [5.378, 2.178, 2.621], [4.578, 0.728, 4.47], [13.239, 11.617, 7.877], [10.238, 10.374, 10.151], [14.079, 1.926, 9.272], [1.866, 6.196, 0.918], [12.958, 0.151, 0.713], [7.423, 8.486, 7.845], [5.626, 9.611, 4.404], [1.351, 2.262, 5.852], [11.1, 7.871, 6.96], [0.084, 9.579, 9.132], [9.145, 8.738, 1.713], [1.859, 8.066, 10.148], [3.495, 12.452, 1.678], [11.304, 10.889, 1.928], [13.746, 11.607, 12.29], [9.534, 0.755, 9.269], [8.122, 7.745, 5.533], [8.662, 1.118, 5.345], [7.965, 1.598, 12.117]], "Se": [[11.671, 5.181, 5.847], [2.808, 13.408, 3.816], [13.047, 9.497, 11.242], [5.724, 7.28, 4.879], [4.403, 3.866, 1.163], [8.988, 13.593, 7.246], [4.511, 10.051, 2.315], [0.946, 12.536, 6.612], [13.479, 7.651, 7.789], [8.511, 10.607, 8.294], [8.749, 4.798, 7.206], [0.611, 8.213, 0.305], [7.378, 3.258, 3.316], [2.171, 2.746, 10.868], [0.946, 5.844, 10.544], [12.176, 7.904, 3.254], [1.072, 14.048, 14.094], [3.224, 10.597, 12.772], [3.954, 0.295, 8.236], [1.261, 6.422, 4.989], [12.29, 3.192, 10.563], [7.237, 2.091, 9.049], [7.992, 10.627, 0.324], [1.581, 3.128, 3.492], [0.479, 3.808, 7.5], [3.781, 13.476, 11.717], [13.85, 13.452, 10.7], [5.313, 10.71, 10.036], [7.083, 8.043, 11.686], [3.643, 6.67, 13.445]], "Te": [[12.089, 1.028, 7.307], [10.432, 13.059, 3.346], [10.709, 8.144, 13.5], [6.741, 13.494, 4.492], [8.147, 13.234, 11.032], [3.807, 7.209, 8.6], [0.205, 4.179, 0.088], [10.477, 7.637, 9.701], [9.033, 1.113, 0.41], [6.855, 6.962, 1.433], [13.905, 11.222, 2.842], [5.975, 4.676, 11.486], [11.477, 10.608, 6.156], [11.652, 2.369, 3.121], [11.512, 12.259, 13.662], [8.162, 10.162, 4.309], [10.252, 5.143, 1.424], [5.443, 0.135, 0.884], [4.221, 10.908, 6.167], [4.955, 4.109, 6.637]]}}, "run_times": ["melt and quench on a learned NEP in LAMMPS, and an anneal on PET-MAD-S 1.6, 6 runs (100 atoms): 834 to 2,490 s each on 4 vCPUs (AMD EPYC, Intel Xeon).", "r²SCAN+rVV10 relaxation in VASP, 6 runs (100 atoms): 626 to 1,611 s each on 16 vCPUs (AMD EPYC, Intel Xeon).", "r²SCAN response to a field in VASP, with no result: 5,858 s on 16 vCPUs (AMD EPYC).", "r²SCAN+rVV10 elastic constants in VASP, 6 runs (100 atoms): 623 to 1,196 s each on 16 vCPUs (AMD EPYC, Intel Xeon).", "HSE06 levels in VASP, 4 runs (100 atoms): 124 to 260 s each on 16 vCPUs (AMD EPYC, Intel Xeon).", "r²SCAN optical spectrum in VASP, 4 runs (100 atoms): 311 to 820 s each on 16 vCPUs (AMD EPYC, Intel Xeon).", "r²SCAN response to a field in VASP, 3 runs (100 atoms): 1,450 to 3,812 s each on 16 vCPUs (AMD EPYC, Intel Xeon).", "r²SCAN+rVV10 force constants in VASP, 3 runs (100 atoms): 392 to 765 s each on 16 vCPUs (AMD EPYC, Intel Xeon)."]}